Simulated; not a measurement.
{"material": "amorphous Ti₅₇Nb₄₃ oxide", "nominal_atomic_percent": {"Nb": 13.37, "O": 68.9, "Ti": 17.73}, "how_its_cells_were_made": "The learned potential PET-MAD-S 1.6 cooled 6 melts of about 102 atoms (starting temperature 3200 to 3800 K) at 71 to 84 K/ps, with its pressure corrected to DFT's, to 45% of their starting temperature, and then to 300 K in a few ps. VASP, in r²SCAN+rVV10 without spin, then relaxed each glass's atoms and volume at 0 K. Springs kept the hot anions from pairing. So fast a quench leaves more disorder than a real glass has, and the composition may really crystallise or unmix.", "cells": 6, "density": {"method": "The volume that VASP's r²SCAN+rVV10 gave after the learned potential's quench.", "known_error": "It was 4% from the measured density (root mean square) in 45 oxide glasses and dense films.", "g_per_cm3": 4.16}, "thermal_conductivity": {"method": "Calculated by the harmonic theory of Allen and Feldman, in r²SCAN+rVV10 without spin, by our plane-wave PAW DFT code. That relaxed each cell's atoms again at its volume, to 0.003 eV/Å, and found its force constants by perturbation theory, at 500 eV and Γ. They were interpolated to 4×4×4 wavevectors, with the long-ranged forces of the Born charges. A mode's diffusivity sums its couplings to the others by the heat flux, and we gave that sum's delta function a Gaussian's standard deviation of 1.1 to 1.2 meV, which is four spacings of the lower half of the modes. The modes have Bose–Einstein statistics, and the structure is frozen at every temperature. Anharmonicity, the long free paths of sound waves, any electrons' heat and a film's interfaces are left out.", "known_error": "It usually reads low, and it failed its check on films. For about 55 bulk oxide glasses at room temperature, it gave a median 0.8 of the measured value, and 0.65 to 1.1 for eight in ten. About a quarter of those were measured as diffusivities, which we multiplied by our own heat capacities. For 19 oxide and nitride films the median was 0.8 too, but that range was 0.5 to 1.6, and it predicted the changes between one laboratory's films no better than assuming none. In–Zn and In–Ga–Zn oxides read 0.45 to 0.75, and no oxide of Hf or Zr could be checked. Other temperatures are nearly unchecked, and the cold values can be much lower still, as Si₃N₄'s was at 100 K.", "numerical_tests": "In tests on three to fourteen oxide cells each, other k-points, a higher cutoff or HSE06 moved the value at 300 K by under 2%. Twice the atoms moved Al₂O₃'s by 2%, and SiO₂'s by −1 ± 8%. VASP's force constants, with our own sum, agreed within 3% in two cells.", "cautions": ["Some of these results are doubtful; see the notes after them."], "at_300_k_w_per_m_k": 0.961, "its_standard_error_over_the_cells": 0.03, "by_cell_at_300_k_w_per_m_k": {"1": 0.957, "2": 1.05, "3": 0.849, "4": 0.989, "5": 0.931, "6": 0.991}, "thermal_diffusivity_at_300_k_mm2_per_s": 0.404, "by_temperature_w_per_m_k": {"100 K": 0.465, "150 K": 0.656, "200 K": 0.792, "250 K": 0.89, "300 K": 0.961, "400 K": 1.05, "500 K": 1.1, "600 K": 1.14}, "notes_on_the_results": {"cautions": ["In cells 1, 2, 3 and 5, some interpolated modes away from Γ are imaginary, and are left out."]}}, "minimum_thermal_conductivity": {"method": "Cahill and Pohl's formula, for comparison, with the speeds of sound from Voigt's averages of VASP's r²SCAN+rVV10 elastic constants. For those a learned potential proposed how the ions follow a strain.", "known_error": "For about 75 oxides and nitrides, the value at 300 K was a median 1.0 times the measured one, and 0.7 to 1.6 for eight in ten. Such cells' Young's moduli average about a fifth under the measured ones, so the speeds are probably a tenth low.", "longitudinal_and_transverse_speeds_km_per_s": [5.4, 2.84], "at_300_k_w_per_m_k": 0.99, "at_high_temperature_w_per_m_k": 1.1}, "thermodynamics": {"method": "Our harmonic sums over the same r²SCAN+rVV10 modes of our DFT code, at constant volume.", "known_error": "They weren't checked against measurements. They leave out anharmonicity, expansion, the glass transition and the configurational entropy.", "heat_capacity_j_per_g_k": {"100 K": 0.219, "150 K": 0.343, "200 K": 0.442, "250 K": 0.516, "300 K": 0.571, "400 K": 0.643, "500 K": 0.685, "600 K": 0.711}, "vibrational_entropy_at_300_k_j_per_k_and_mole_of_atoms": 18.2, "zero_point_energy_mev_per_atom": 73.4}, "vibrations": {"method": "Our sums over the same harmonic r²SCAN+rVV10 modes and Allen–Feldman diffusivities of our DFT code, with the cells pooled. A participation ratio is 1 where all atoms share a mode's energy equally.", "known_error": "They weren't checked against measurements. In four cells of various glasses, VASP's wavenumbers agreed within about 5 cm⁻¹ (root mean square). So small a cell describes the lowest band poorly, and overstates a localised mode's participation ratio.", "columns": ["per cent of the modes", "their mean diffusivity in mm²/s", "per cent of the conductivity at 300 K", "their mean participation ratio at Γ", "per cent of the infrared intensity at Γ, by the Born charges of every cell"], "by_wavenumber_per_cm": {"0 to 50": [1.4, 1.218, 5.6, 0.21, 0.1], "50 to 100": [5.6, 0.642, 11.9, 0.34, 0.7], "100 to 150": [7.4, 0.525, 12.7, 0.4, 1.5], "150 to 200": [8.8, 0.453, 12.7, 0.46, 2.9], "200 to 250": [9.1, 0.421, 11.8, 0.47, 5.4], "250 to 300": [8.9, 0.397, 10.4, 0.47, 8.0], "300 to 350": [7.9, 0.357, 7.8, 0.45, 7.8], "350 to 400": [7.1, 0.317, 5.9, 0.4, 8.2], "400 to 450": [6.5, 0.282, 4.5, 0.38, 8.8], "450 to 500": [6.5, 0.273, 4.0, 0.36, 10.1], "500 to 550": [6.3, 0.27, 3.5, 0.34, 10.1], "550 to 600": [5.0, 0.266, 2.5, 0.32, 10.9], "600 to 650": [4.9, 0.265, 2.2, 0.3, 10.7], "650 to 700": [3.5, 0.199, 1.1, 0.25, 5.1], "700 to 750": [1.7, 0.23, 0.5, 0.23, 2.4], "750 to 800": [2.1, 0.382, 0.9, 0.28, 2.1], "800 to 850": [2.3, 0.323, 0.8, 0.26, 1.7], "850 to 900": [2.2, 0.325, 0.6, 0.21, 1.8], "900 to 950": [2.0, 0.292, 0.5, 0.14, 1.3], "950 to 1000": [0.9, 0.188, 0.1, 0.09, 0.4]}}, "dielectric_response": {"method": "Perturbation theory in r²SCAN+rVV10 by our DFT code, on a shifted 2×2×2 mesh, with the ions' part from the harmonic modes at Γ. One soft mode can dominate that part in a cell, so these are medians over every cell.", "known_error": "These weren't themselves checked against measurements. In 356 oxide cells both constants were a median 2% above those of a method in VASP, whose static constant erred by about 25% against measured oxides. That one was 1.6 to 1.8 times too high for five of nine films with much La or Zr, and only 0.4 to 0.6 of the four highest measured constants, those of Nb₂O₅, SrTa₂O₆, LaLuO₃ and a bismuth borate.", "electronic_dielectric_constant": 5.1, "static_dielectric_constant": 26.5, "mean_born_charges_e": {"Nb": 6.44, "O": -2.6, "Ti": 5.29}}, "run_times": ["r²SCAN+rVV10 relaxation, perturbation theory with a field and Allen–Feldman sums in our DFT code, 6 runs (96 to 103 atoms): 444 to 708 s each on 16 vCPUs (AMD EPYC)."]}